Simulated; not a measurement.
{"formula": "Y2CoNi3Si4", "space_group": "P-4m2", "property": "orbital make-up of the electronic states", "method": {"name": "r²SCAN, with Löwdin's projections of the states", "program": "our DFT code", "known_error": "In our tests on 61 crystals, our DFT code and VASP agreed within 0.05 eV on a centre and 1 point on a share nine times in ten, but another choice of orbitals often changes a share by 10 to 60% of itself, and typically moves a centre by 0.1 eV, or by 0.3 for an early metal's d and 0.7 for a metal's p."}, "notes": ["Our DFT code projects the states on free atoms' orbitals, made orthogonal by Löwdin's method, and our own script averages over energy, so counts and shares are approximate.", "A shell's centre is the mean energy of the middle 80% of its filled states, over all its element's atoms, and its marks are the means around their 10% and 90% points. Its count includes its share of the bonds, so a formally empty shell has one too.", "Energies are from the Fermi level, and states are counted down to −12 eV, or −17 for Y 4d and Si 3p. A shell may have gaps between its marks, so its centre is a mean and needn't be a level. Weight in a distant band can pull a mark far out, and the centre too.", "Densities of states are of both spins, and are converged to about 5%, except beside narrow peaks and in dips. Those at the Fermi level are averaged over about 0.1 eV, so beside a steep edge they take in its tail.", "The rest of the states lies in shells that aren't named, such as most elements' outer s, or in no orbital, as between the atoms. Most metals' empty p shells aren't projected on, so their neighbours' counts and shares take in part of that weight.", "The d shell of Y is wide enough to take in part of the neighbours' states, so its weight in the filled states and at the Fermi level can be too high.", "The remaining notes are on the crystal's structure and ground state.", "r²SCAN puts the magnetic metals Cr, Fe and Co too low in energy beside many of their compounds, so one that has been made can seem unstable, most of all where that element is among its competing phases.", "r²SCAN can give a metal moments that are too large, or that the real one lacks, and can choose the wrong order."], "caution": "The crystal's structure or ground state is in some doubt; see the notes after the results.", "structure": {"cell": {"a": 3.922, "c": 9.518}, "sites": [["Y", "2g", 0, 0.5, 0.251], ["Co", "1a", 0, 0, 0], ["Ni", "1b", 0.5, 0.5, 0], ["Ni", "2g", 0, 0.5, 0.6263], ["Si", "1c", 0.5, 0.5, 0.5], ["Si", "1d", 0, 0, 0.5], ["Si", "2g", 0, 0.5, 0.8716]], "relaxed_in": "r²SCAN", "starting_structure": "a calculated one from the Alexandria database"}, "values": {"filled_shells": {"Y 4d": {"electrons_per_atom": 2.3, "centre_eV": -2.94, "lower_mark_eV": -8.0, "upper_mark_eV": -0.4}, "Co 3d": {"electrons_per_atom": 7.9, "centre_eV": -2.12, "lower_mark_eV": -3.9, "upper_mark_eV": -0.8}, "Ni 3d": {"electrons_per_atom": 8.9, "centre_eV": -2.52, "lower_mark_eV": -4.1, "upper_mark_eV": -1.2}, "Si 3p": {"electrons_per_atom": 3.0, "centre_eV": -3.69, "lower_mark_eV": -6.9, "upper_mark_eV": -0.9}}, "states_at_the_fermi_level_per_eV_per_atom": 0.43, "mean_states_per_eV_per_atom_in_ranges_from_the_fermi_level": {"−1.5 to 0 eV": 0.73, "−0.3 to 0 eV": 0.38, "0 to 0.3 eV": 0.41, "0 to 1.5 eV": 0.39}, "shares_at_the_fermi_level_percent": {"Y 4d": 26, "Si 3p": 25, "Ni 3d": 24, "Co 3d": 16, "the rest": 9}, "states_at_the_fermi_level_per_eV_per_atom_of_its_element": {"Y 4d": 0.57, "Co 3d": 0.68, "Ni 3d": 0.35, "Si 3p": 0.27}}, "ground_state": {"method": "r²SCAN", "program": "our DFT code", "energy_above_hull_meV_per_atom": 7, "magnetic_order": "antiferromagnetic", "kind_of_order_is_decided_in_this_method": false}, "notes_on_the_results": {"notes": ["Within 1.5 eV of the Fermi level the density of states, per eV and atom and averaged over about 0.1 eV, is highest (1.16) at −1.45 eV. Within 1.5 eV of the Fermi level it is lowest (0.28) at +0.65 eV.", "The remaining notes are on the crystal's structure and ground state.", "The magnetic order is undecided, since the lowest states are too close to rank with confidence."]}, "run_times": {"this_property": ["Our DFT code, r²SCAN single point with density of states (20 atoms, 196 k-points, 1,008-point k-mesh for the density of states, spin-polarised): 2.6 min on 16 vCPUs (AMD EPYC)."]}}